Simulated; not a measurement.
{"formula": "BaCa3Te4", "space_group": "P6_3/mmc", "property": "infrared spectrum", "method": {"name": "r²SCAN+rVV10, from the harmonic vibrations at Γ and the Born charges, with the response to a field in r²SCAN", "program": "dft", "known_error": "In our tests of r²SCAN on 200 measured infrared and Raman lines of 41 crystals, half of the frequencies were within 1.6% and nine in ten within 7%, soft ones worst, but no intensity was compared with a measurement."}, "notes": ["By symmetry, the optical modes are 3A1g + 3E1g + 4E2g, seen in Raman spectra alone; 4A2u + 4E1u, seen in infrared spectra alone; and 4B1g + 4B2u + 4E2u, seen in neither.", "Only a few kinds of bond are examined in naming a mode's motion, so it may also stretch others.", "The lines are at their harmonic, transverse frequencies. Stability away from Γ wasn't calculated. Intensities are areas, averaged over directions and for a mole of the formula as it's written. A relative one has the largest as 100, and is null where symmetry forbids the line. Brackets give the direction of the field that is absorbed. Only the main shares of the kinetic energy are given.", "The values leave out spin–orbit coupling.", "The remaining notes are on the crystal's structure and ground state.", "The gap in r²SCAN+rVV10 is typically 20 to 30% too narrow, by our tests.", "With spin–orbit coupling a gap in r²SCAN+rVV10 is usually too narrow, so it needn't be nearer the real one than the gap without."], "values": {"infrared_active_lines": 8, "strongest_line_cm-1": 157, "its_intensity_km_per_mol": 1175, "total_intensity_km_per_mol": 1890, "highest_polar_longitudinal_frequency_cm-1": 219, "lines": [{"frequency_cm-1": 27, "symmetry": "E2g", "relative_intensity": null, "raman_active": true, "kinetic_energy": "Te 57%, Ba 34%"}, {"frequency_cm-1": 28, "symmetry": "E2u", "relative_intensity": null, "raman_active": false, "kinetic_energy": "Te 78%, Ca 22%"}, {"frequency_cm-1": 38, "symmetry": "B1g", "relative_intensity": null, "raman_active": false, "kinetic_energy": "Te 60%, Ba 32%"}, {"frequency_cm-1": 45, "symmetry": "B2u", "relative_intensity": null, "raman_active": false, "kinetic_energy": "Te 79%, Ca 21%"}, {"frequency_cm-1": 53, "symmetry": "E1u (⊥ c)", "relative_intensity": 0, "raman_active": false, "kinetic_energy": "Te 60%, Ba 31%"}, {"frequency_cm-1": 54, "symmetry": "E1g", "relative_intensity": null, "raman_active": true, "kinetic_energy": "Te 83%, Ca 17%"}, {"frequency_cm-1": 73, "symmetry": "A2u (∥ c)", "relative_intensity": 0, "raman_active": false, "kinetic_energy": "Te 68%, Ba 26%"}, {"frequency_cm-1": 75, "symmetry": "E2g", "relative_intensity": null, "raman_active": true, "kinetic_energy": "Te 69%, Ba 23%"}, {"frequency_cm-1": 76, "symmetry": "E2u", "relative_intensity": null, "raman_active": false, "kinetic_energy": "Te 92%"}, {"frequency_cm-1": 82, "symmetry": "A1g", "relative_intensity": null, "raman_active": true, "kinetic_energy": "Te 86%"}, {"frequency_cm-1": 87, "symmetry": "E1g", "relative_intensity": null, "raman_active": true, "kinetic_energy": "Te 100%"}, {"frequency_cm-1": 99, "symmetry": "E1u (⊥ c)", "relative_intensity": 5, "raman_active": false, "kinetic_energy": "Ba 51%, Te 41%"}, {"frequency_cm-1": 101, "symmetry": "E2g", "relative_intensity": null, "raman_active": true, "kinetic_energy": "Te 55%, Ba 42%"}, {"frequency_cm-1": 101, "symmetry": "B1g", "relative_intensity": null, "raman_active": false, "kinetic_energy": "Te 87%"}, {"frequency_cm-1": 108, "symmetry": "B2u", "relative_intensity": null, "raman_active": false, "kinetic_energy": "Te 95%"}, {"frequency_cm-1": 115, "symmetry": "A1g", "relative_intensity": null, "raman_active": true, "kinetic_energy": "Te 100%"}, {"frequency_cm-1": 129, "symmetry": "A2u (∥ c)", "relative_intensity": 29, "raman_active": false, "kinetic_energy": "Te 44%, Ba 44%"}, {"frequency_cm-1": 146, "symmetry": "E2u", "relative_intensity": null, "raman_active": false, "kinetic_energy": "Ca 91%", "motion": "stretches Ca–Te"}, {"frequency_cm-1": 146, "symmetry": "E1u (⊥ c)", "relative_intensity": 0, "raman_active": false, "kinetic_energy": "Ca 90%", "motion": "stretches Ca–Te"}, {"frequency_cm-1": 149, "symmetry": "B1g", "relative_intensity": null, "raman_active": false, "kinetic_energy": "Ba 58%, Te 40%"}, {"frequency_cm-1": 153, "symmetry": "E1g", "relative_intensity": null, "raman_active": true, "kinetic_energy": "Ca 83%, Te 17%", "motion": "stretches Ca–Te"}, {"frequency_cm-1": 154, "symmetry": "E2g", "relative_intensity": null, "raman_active": true, "kinetic_energy": "Ca 81%, Te 18%", "motion": "stretches Ca–Te"}, {"frequency_cm-1": 156, "symmetry": "E2u", "relative_intensity": null, "raman_active": false, "kinetic_energy": "Ca 78%, Te 22%", "motion": "stretches Ca–Te"}, {"frequency_cm-1": 157, "symmetry": "E1u (⊥ c)", "relative_intensity": 100, "raman_active": false, "kinetic_energy": "Ca 77%, Te 22%", "motion": "stretches Ca–Te"}, {"frequency_cm-1": 181, "symmetry": "A2u (∥ c)", "relative_intensity": 25, "raman_active": false, "kinetic_energy": "Ca 72%, Te 16%", "motion": "stretches Ca–Te"}, {"frequency_cm-1": 215, "symmetry": "B2u", "relative_intensity": null, "raman_active": false, "kinetic_energy": "Ca 79%, Te 21%", "motion": "stretches Ca–Te"}, {"frequency_cm-1": 217, "symmetry": "B1g", "relative_intensity": null, "raman_active": false, "kinetic_energy": "Ca 86%", "motion": "stretches Ca–Te"}, {"frequency_cm-1": 217, "symmetry": "A1g", "relative_intensity": null, "raman_active": true, "kinetic_energy": "Ca 86%", "motion": "stretches Ca–Te"}, {"frequency_cm-1": 219, "symmetry": "A2u (∥ c)", "relative_intensity": 0, "raman_active": false, "kinetic_energy": "Ca 95%", "motion": "stretches Ca–Te"}, {"frequency_cm-1": 219, "symmetry": "B2u", "relative_intensity": null, "raman_active": false, "kinetic_energy": "Ca 95%", "motion": "stretches Ca–Te"}]}, "structure": {"cell": {"a": 4.573, "c": 30.438}, "sites": [["Ba", "2c", "1/3", "2/3", 0.25], ["Ca", "2a", 0, 0, 0], ["Ca", "4f", "1/3", "2/3", 0.6185], ["Te", "4e", 0, 0, 0.1772], ["Te", "4f", "1/3", "2/3", 0.0593]], "relaxed_in": "r²SCAN+rVV10", "starting_structure": "a calculated one from the Alexandria database"}, "ground_state": {"method": "r²SCAN+rVV10", "program": "dft", "energy_above_hull_meV_per_atom": 31, "magnetic_order": "none"}, "notes_on_the_results": {"notes": ["The Born charges, as means over directions and each element's atoms, are 2.41 for Ba, 2.38 for Ca and −2.39 for Te."]}, "run_times": {"this_property": ["r²SCAN+rVV10 finite-difference Γ-point phonons with their ground state (16 atoms, 36 k-points): 71 s on 16 vCPUs (AMD EPYC).", "r²SCAN DFPT permittivity and Born charges with their ground state (16 atoms, 36 k-points, further k-points of its own for the field's response): 32 s on 16 vCPUs (AMD EPYC).", "Together these used 27 vCPU-minutes."]}}